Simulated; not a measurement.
{"formula": "Sc2Mg8Ag", "space_group": "P4/mmm", "property": "relaxed structure and formation energy", "method": {"name": "r²SCAN", "program": "dft", "known_error": "On alloys and other crystals with few anions or none in our tests, it missed measured formation enthalpies by 0.05 eV per atom and volumes by 1.5% on average. Its competing phases and elements may have used any of our builds. Put on one zero, their energies agreed within 0.13 meV per atom in nine of ten, but about one magnetic run in fifty ended in another state."}, "notes": ["The hull is built from a list of measured and predicted phases of these elements, in the same method. Most of those were relaxed by a learned potential and then loosely by DFT, which in a few left the potential's cell as it was.", "In our tests the cohesive energies of 22 transition metals missed by 0.4 eV per atom on average, and a compound carries its elements' errors in proportion.", "The states at the Fermi level are averaged over about 0.1 eV.", "A label such as Mg1 counts that element's sites, in the structure's order.", "The formation energy is relative to hcp Sc (ferromagnetic in r²SCAN, unlike the real metal; the moments lower that metal by about 40 meV per Sc atom), hcp Mg and fcc Ag.", "Our list of phases has no other structure of this formula, so none was compared."], "values": {"formation_energy_eV_per_atom": -0.043, "energy_above_hull_meV_per_atom": 31, "cohesive_energy_eV_per_atom": 2.28, "band_gap_eV": 0.0, "states_at_fermi_level_per_eV_per_atom": 0.53, "unenhanced_sommerfeld_coefficient_mJ_per_K2_per_mol_of_atoms": 1.24, "density_g_per_cm3": 2.61, "volume_Å3_per_atom": 22.68, "magnetic_order": "none", "dimensions_of_bonding": 3, "is_polar": false, "nearest_neighbours_Å": {"Mg–Ag": 2.82, "Mg–Mg": 3.0, "Sc–Mg": 3.11}, "neighbours": {"Sc": "12 Mg (8 at 3.11 and 4 at 3.37 Å) and 1 Ag at 3.50 Å", "Mg1": "8 Mg (4 at 3.07 and 4 at 3.37 Å) and 4 Sc at 3.11 Å [cuboctahedron]", "Mg2": "8 Mg (4 at 3.07 and 4 at 3.15 Å) and 4 Sc at 3.37 Å", "Mg3": "2 Ag at 2.82 Å, 7 Mg (1 at 3.00, 2 at 3.15 and 4 at 3.37 Å) and 2 Sc at 3.11 Å", "Ag": "8 Mg at 2.82 Å and 2 Sc at 3.50 Å"}, "shortest_distances_of_other_pairs_Å": {"Sc–Sc": 3.99}, "lowest_mixture_of_other_formulas": [{"formula": "ScMg3", "space_group": "P6_3/mmc", "share_of_atoms": 0.498, "formation_energy_eV_per_atom": -0.033, "structure_is_from": "the Materials Project"}, {"formula": "ScMg4Ag", "space_group": "Cmmm", "share_of_atoms": 0.344, "formation_energy_eV_per_atom": -0.112, "structure_is_by_analogy": true}, {"formula": "Mg26Ag7", "space_group": "Fm-3", "share_of_atoms": 0.158, "formation_energy_eV_per_atom": -0.117, "structure_is_from": "the Materials Project"}], "energy_above_that_mixture_meV_per_atom": 31}, "structure": {"cell": {"a": 4.763, "c": 10.998}, "sites": [["Sc", "2g", 0, 0, 0.3184], ["Mg", "2e", 0, 0.5, 0.5], ["Mg", "2h", 0.5, 0.5, 0.3239], ["Mg", "4i", 0, 0.5, 0.1366], ["Ag", "1a", 0, 0, 0]], "relaxed_in": "r²SCAN", "before_relaxation": {"source": "a calculated one from the Alexandria database", "space_group": "P4/mmm", "cell": {"a": 4.788, "c": 10.986}, "sites": [["Sc", "2g", 0, 0, 0.3203], ["Mg", "2e", 0, 0.5, 0.5], ["Mg", "2h", 0.5, 0.5, 0.3241], ["Mg", "4i", 0, 0.5, 0.1384], ["Ag", "1a", 0, 0, 0]]}}, "notes_on_the_results": {"notes": ["DFT reaches this structure both by itself and after a learned potential has taken the relaxation's first steps. No distortion of lower symmetry was looked for, except any that an order of spins or orbitals brings, so the crystal may be unstable against one.", "No lower state came from starting with parallel or opposed spins."]}, "run_times": {"relaxation_and_ground_state": ["The learned potential PET-MAD, first guess at the structure, which DFT may not use (11 atoms): 16 s on 4 vCPUs (AMD EPYC).", "r²SCAN single point, 7 runs (11 atoms): from 8 s (128 k-points, light settings) to 20 s (128 k-points, spin-polarised, light settings) on 4 vCPUs (AMD EPYC), summing to 98 s.", "r²SCAN single point, 4 runs (22 atoms, 64 k-points, spin-polarised, light settings): 12 to 18 s each on 16 vCPUs (AMD EPYC), summing to 57 s.", "r²SCAN relaxation, 3 runs (11 atoms, 144 k-points): from 6 s (2 steps) to 15 s (spin-polarised, 7 steps) on 16 vCPUs (AMD EPYC), summing to 36 s.", "r²SCAN relaxation (11 atoms, 64 k-points, 3 steps): 11 s on 4 vCPUs (AMD EPYC).", "r²SCAN single point with band energies (11 atoms, 192 k-points, bands at 101 k-points): 9 s on 16 vCPUs (AMD EPYC).", "Together these used 36 vCPU-minutes."]}}